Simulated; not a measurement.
{"formula": "La5Sb3Br", "space_group": "P6_3/mcm", "property": "surface energy and work function", "of": {"face": "(1 0 -1 1)", "terminations": ["Br, with La at 0.13 Å beneath it as cut", "La, with Sb at 0.56 Å beneath it as cut"]}, "method": {"name": "r²SCAN+rVV10 on a slab", "program": "dft", "known_error": "In our r²SCAN tests, work functions were 0.2 eV too low on average and up to 0.7 (37 faces of 16 crystals), and five elements' mean surface energies within 21% of measurement; compounds' are untested."}, "notes": ["The slab was started in the crystal's magnetic order, and no other was tried at the face.", "The surface stress is rough: in our test on one face of a metal, it went from 0.8 to 1.9 N/m with the mesh and the thickness.", "The cut breaks 15.5 La–Sb (3.29 to 3.53 Å), 7.7 La–La (3.38 to 3.91 Å) and 4.8 La–Br (3.15 Å) bonds per nm², for the two new faces together.", "The slab's two sides differ, so its energy and stress are their means, and any pair of numbers is in the order of the terminations.", "The slab is bare and stoichiometric. A learned potential (PET-OMat) chose its cut and starting positions, from which r²SCAN+rVV10 relaxed it, with its middle held. A reconstruction may have been missed, and no other thickness was tried.", "The values leave out spin–orbit coupling."], "values": {"mean_surface_energy_J_per_m2": 0.99, "work_function_eV": [3.04, 2.93], "mean_tensile_surface_stress_averaged_over_directions_N_per_m": 0.7, "outer_atoms_move_out_from_slab_middle_A": [{"Br": 0.36}, {"La": -0.25}]}, "structure": {"cell": {"a": 9.639, "c": 6.756}, "sites": [["La", "4d", "1/3", "2/3", 0], ["La", "6g", 0.2756, 0, 0.25], ["Sb", "6g", 0.6181, 0, 0.25], ["Br", "2b", 0, 0, 0]], "relaxed_in": "r²SCAN+rVV10", "starting_structure": "a calculated one from the Materials Project", "slab": {"atoms": 36, "thickness_A": 10.5, "surface_cell": {"a": 9.64, "b": 11.77, "gamma": 65.8}}}, "ground_state": {"method": "r²SCAN+rVV10", "program": "dft", "energy_above_hull_meV_per_atom": 0, "magnetic_order": "none"}, "notes_on_the_results": {"notes": ["Another cut of this face gives 0.98 J/m²."]}, "run_times": {"this_property": ["The learned potential PET-OMat, first guess at the structure, which DFT may not use (18 atoms): 12 s on 4 vCPUs (Intel Xeon).", "The learned potential PET-OMat, screening and relaxations of candidate slabs, 3 runs (at most 96 atoms): from 52 s (1 face) to 2.5 min (12 faces) on 16 vCPUs, summing to 4.5 min.", "r²SCAN+rVV10 relaxation in a fixed cell, 4 runs (36 atoms, spin-polarised, cell with vacuum): from 4.7 min (16 k-points, 6 steps) to 18 min (24 k-points, 5 steps) on 16 vCPUs (Intel Xeon), summing to 40 min.", "r²SCAN+rVV10 relaxation in a fixed cell, 2 runs (72 atoms, spin-polarised, cell with vacuum): 14 min (12 k-points, 4 steps) and 15 min (8 k-points, 6 steps) on 32 vCPUs (Intel Xeon).", "r²SCAN+rVV10 single point, 16 runs (spin-polarised): from 3.5 min (36 atoms, 36 k-points, cell with vacuum) to 26 min (72 atoms, 24 k-points, cell with vacuum) on 16 vCPUs (Intel Xeon), summing to 3.0 h.", "Together these used 74 vCPU-hours.", "These runs were for 6 cuts of its faces together."]}}